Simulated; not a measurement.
{"formula": "PbUV2O9", "space_group": "P2_1/c", "property": "Bader charges", "method": {"name": "r²SCAN, with Bader's analysis of the density", "program": "our DFT code", "known_error": "In our tests on over 100 crystals, our DFT code's and VASP's mean charges of an element differed by 0.01 e in the median, and by about 0.3 e at most, in perchlorates, where our DFT code's match a calculation with all the electrons."}, "notes": ["Sites are numbered by element in the order of the structure's list, and are given only where an element's atoms differ by 0.05 e or more.", "A Bader charge is not an oxidation state: in a salt it's usually smaller, and in an alloy it also counts how the atoms share the space.", "Our own script averages the atoms' charges, and gives any maximum of the density on a bond between two like atoms of a non-metal or metalloid to those atoms.", "The values leave out spin–orbit coupling.", "The remaining notes are on the crystal's structure and ground state.", "Where empty 5f levels set the gap, that in r²SCAN can be far narrower than a hybrid functional's, and we haven't tested it against measurement.", "With spin–orbit coupling a gap in r²SCAN is usually too narrow, so it needn't be nearer the real one than the gap without."], "caution": "The crystal's structure or ground state is in some doubt; see the notes after the results.", "values": {"mean_charges_e": {"Pb": 1.58, "U": 3.08, "V": 2.27, "O": -1.02}, "charges_of_unlike_sites_e": {"O1": -1.03, "O2": -1.02, "O3": -0.97, "O4": -0.96, "O5": -1.07, "O6": -1.09, "O7": -0.94, "O8": -1.05, "O9": -1.07}, "mean_basin_volumes_Å3": {"Pb": 22.0, "U": 14.7, "V": 7.5, "O": 16.1}}, "structure": {"cell": {"a": 6.934, "b": 9.677, "c": 13.418, "beta": 118.65}, "sites": [["Pb", "4e", 0.1588, 0.1869, 0.4657], ["U", "4e", 0.2721, 0.5044, 0.7289], ["V", "4e", 0.2361, 0.5384, 0.3301], ["V", "4e", 0.3156, 0.7258, 0.0351], ["O", "4e", 0.0045, 0.6131, 0.229], ["O", "4e", 0.1188, 0.096, 0.8602], ["O", "4e", 0.1337, 0.6032, 0.9673], ["O", "4e", 0.1733, 0.1184, 0.114], ["O", "4e", 0.2095, 0.6954, 0.6123], ["O", "4e", 0.3621, 0.6447, 0.4527], ["O", "4e", 0.3837, 0.6251, 0.8439], ["O", "4e", 0.4096, 0.0058, 0.7792], ["O", "4e", 0.4348, 0.1552, 0.3755]], "relaxed_in": "r²SCAN", "starting_structure": "a calculated one from the Materials Project"}, "ground_state": {"method": "r²SCAN", "program": "our DFT code", "energy_above_hull_meV_per_atom": 0, "magnetic_order": "none"}, "notes_on_the_results": {"notes": ["The remaining notes are on the crystal's structure and ground state.", "The ground state's band edges weren't searched for again with spin–orbit coupling, so its gap with that may be too wide."]}, "run_times": {"this_property": ["Our DFT code, r²SCAN single point with Bader charges (52 atoms, 48 k-points): 60 s on 16 vCPUs (AMD EPYC)."]}}